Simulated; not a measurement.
{"film": "amorphous In–Ga–Zn oxide (In:Ga:Zn = 1:3:6)", "defect": "an added O₂ molecule", "series": "O₂ molecules in amorphous In–Ga–Zn oxide (In:Ga:Zn = 1:3:6), from site to site", "method": "Plane-wave PAW DFT in our DFT code, at the one k-point (¼, ¼, ¼) and at the film's own fixed lattice. r²SCAN found the structures, with the middle of a smooth cutoff at 330 eV in the searches and then at 540 eV. HSE06, DD-PBE0 and HISS are single points at those structures, at 510 eV. DD-PBE0 has 1/ε∞ = 0.288 of exact exchange, by the film's calculated ε∞, and HISS is a double range-separated hybrid. An even number of electrons was relaxed without spin, and then tested for a lower magnetic state in r²SCAN, but not in the hybrids. \"HSE06, relaxed\" is no single point, but has each structure converged again in HSE06. At each charge DFT relaxed starting structures about the site. Where a first round of those gave a form of the wanted sort, with an even number of electrons, a learned potential proposed more. The lowest form of that sort was taken, which needn't be the lowest in the cell. Where hops were searched, it then settled, step by step, into any lower minimum that it reaches with its charge kept, either over less than 0.2 eV or, if that minimum is no hop away, by a way no higher than its lowest hop. The film wasn't annealed about it. The two added O stay bonded: as a molecule at 0, a superoxide at −1 and a peroxide at −2. Unlike other even forms, the molecule was relaxed with spin, as a triplet, and has to keep at least 1.4 of its spin of 2 on its own atoms. Two separate added O may lie lower, and so may the charge −4, as two oxide ions. The first starts lay within about 3.5 Å of the chosen O, and were followed wherever they relaxed to. No dispersion correction was added, which would lower a molecule's energy in the film. Its turning and rattling are treated as harmonic vibrations, which is crude in a wide void. A formation energy has the Fermi level at the same method's conduction edge, counts O from ½O₂ at rest, and has Kumagai and Oba's correction for a charge's images. A level (q/q′) is the Fermi level at which those charges' lowest forms tie. Unless they say otherwise, levels are counted from the same method's conduction edge in the perfect cell, with its atoms at rest, so a positive one is in the band. The valence edge is that cell's highest filled level, and a level under it means that the holes would rather be in the band. Two charges' forms may lie at different places, and what is calculated from both then includes the energy of that move. The edges are from a 2×2×2 mesh through Γ. Electrons that spread over more than a quarter of the atoms are the band's, and give no value. Atoms' charges and spins, lengths and harmonic wavenumbers are r²SCAN's, the last with all but the defect's own atoms held. A free energy adds the ideal gases, those atoms' modes and an O₂'s spin states, less the chosen O's three modes for each O of the film that those atoms include or replace, and no other change in the film's vibrations or edges. To see whether the glass itself had relaxed, each of r²SCAN's forms was undone and relaxed, which can miss a gain. A form one hop away wasn't, and may include one. It's the end of a hop that was recorded, and others may end lower. In, Ga and Zn count as bonded to O, F or N within 2.65, 2.35 and 2.5 Å, and to Cl within 0.35 more. Two anions are bonded within 2.1 Å, or 2.3 with Cl. A metal's count of O leaves out an added O₂. Its bond to O is broken or made if it passes that length by 0.15 Å on both sides. Coordinates are in Å from the middle of the defect's anions, or from the O that has most of a lone hole, as are a form's distances to the chosen site and to other forms. The film's change leaves out any atom that is added or taken out, with its bonds.", "film's_making": "The film is modelled by 8 cubic, periodic and stoichiometric cells of 154 atoms, with no surface and no hydrogen of their own. A learned potential cooled each from a melt, at 10 K/ps from 1,900 to 700 K, at no pressure. r²SCAN relaxed the cells to zero pressure, though a cube keeps a shear stress of about 1 GPa, and aged them: it put a vacancy (neutral, and +2) or a proton at each O, or a hydride beside each metal atom, relaxed, undid that and relaxed again, and kept any form that was over 0.04 eV lower with no O–O or metal–metal bond. A wider search can still find lower ones. A sputtered or ALD film isn't made so, and its structure may differ.", "known_errors": "At 30 sites of ten such defects in three compositions, r²SCAN's search was repeated with up to twice the starts and other random shakes. Of their 55 forms, 51 kept their energy within 0.05 eV. The other four differed by 0.3 to 0.5 eV (20 to 35% of r²SCAN's mean gap), two each way, so a search can miss a lower form. In cells four times as large, relaxed again in r²SCAN at the lower cutoff and with no new search, 55 formation energies moved by 0.13 eV, and 39 levels by 0.12 (root mean squares; both about 9% of that gap). Those of charged added O, of two holes and of two trapped electrons moved by up to 0.5. At the same structures, 16 r²SCAN levels differed in VASP by 0.04 eV, and 47 formation energies by 0.08 (root mean squares; 3 and 6% of that gap). From each method's conduction edge, 27 two-electron levels of added O, and of N, F or Cl in an O's place, lay on average 0.60 eV higher in r²SCAN than in the RPA with G₀W₀'s edge, and 0.42 higher in HSE06 (20 and 14% of G₀W₀'s gap). DD-PBE0's and HISS's differed from the RPA's by 2 and 4% of it (root mean squares).", "lab_check": "No energy or level of this defect in an amorphous film was compared with a measurement, so those and their trends with composition are unchecked. We found no sound measured energy of a peroxide of In, Ga or Zn. In crystals, the enthalpies of making Li₂O₂, SrO₂ and BaO₂ from their metals' oxides and O₂ were compared with measured ones, at 298 K and with r²SCAN's harmonic modes. HSE06's were too high by 0.29 eV for each added O (a root mean square; 49% of their size), which misses our bar of 0.2 eV, DD-PBE0's by 49%, HISS's by 41% and r²SCAN's by 27%. HSE06's changes between metals were off by 17% of the measured changes, within our bar of 50%. HSE06's gap of amorphous InGaZnO₄ is 21% under measured ones, and DD-PBE0's and HISS's are 8 to 9% over.", "cell": {"atoms": "In7 Ga21 Zn42 O84", "side_Å": 12.53, "film's_density_g/cm³": 5.44}, "site": "cell 1, site 87, an O that was chosen beside its cell's widest void", "cell's_gap_eV": {"r²SCAN": 1.19, "HSE06": 2.36, "DD-PBE0": 3.43, "HISS": 3.23, "HSE06, relaxed": 2.4}, "calculated_static_permittivity_in_the_correction": 11.7, "charges": [{"charge": "0", "starting_structures": "28, of which 7 shared their charge with a band, or had another spin on the molecule", "it_is": "a triplet O₂ molecule", "bonds": ["O–O at 1.227 Å"], "its_anions": [{"atom": "O", "its_metals_(and_how_many_O_each_has)": "none", "Bader_charge_e": -0.07, "spin": 0.87}, {"atom": "O", "its_metals_(and_how_many_O_each_has)": "none", "Bader_charge_e": -0.13, "spin": 0.87}], "from_the_chosen_site_Å": 2.37, "film's_change": {"furthest_move": "O by 0.25 Å"}, "atoms_within_3.5_Å_xyz": "O 0.11 0.06 -0.60; O -0.11 -0.06 0.60; O -1.75 1.88 0.31; In -2.67 -0.02 -0.33; Ga 1.97 -1.40 1.24; Ga 2.17 1.51 -0.76; O 2.65 0.25 0.70; Ga -0.44 -2.66 -0.83; O 0.90 -2.65 0.44; O -2.04 -1.99 -0.13; O 1.08 2.75 -0.04; Zn -0.27 2.61 1.40; O 2.12 0.45 -2.17; O 0.11 -1.98 -2.43; O -2.24 0.42 -2.34; O 0.66 1.59 2.86; O 1.27 -1.10 2.95", "its_own_atoms'_wavenumbers_cm⁻¹": [1427, 232, 192, 166, 158, 100], "formation_energy_eV": {"r²SCAN": 0.76, "HSE06": 1.33, "DD-PBE0": 1.33, "HISS": 1.35, "HSE06, relaxed": 1.3}, "to_add_for_a_free_energy_eV": {"against": "0.2 bar of O₂", "100 °C": 0.64, "250 °C": 0.87}}, {"charge": "−1", "starting_structures": "14, of which 2 shared their charge with a band, or had another spin on the molecule", "it_is": "a superoxide ion", "bonds": ["O–O at 1.338 Å"], "its_anions": [{"atom": "O", "its_metals_(and_how_many_O_each_has)": "Ga at 2.20 Å (4 O), In at 2.51 Å (5 O)", "Bader_charge_e": -0.38, "spin": 0.48}, {"atom": "O", "its_metals_(and_how_many_O_each_has)": "Ga at 2.10 Å (4 O), In at 2.62 Å (5 O)", "Bader_charge_e": -0.47, "spin": 0.42}], "from_the_chosen_site_Å": 2.4, "film's_change": {"furthest_move": "O by 0.32 Å"}, "its_own_atoms'_wavenumbers_cm⁻¹": [1150, 324, 300, 245, 222, 152], "highest_filled_Kohn–Sham_level,_where_it's_over_the_valence_edge_and_lies_at_the_defect,_from_the_conduction_edge_eV": {"HSE06, relaxed": -2.13}, "formation_energy_eV": {"r²SCAN": -0.04, "HSE06": 0.23, "DD-PBE0": -0.23, "HISS": -0.17, "HSE06, relaxed": 0.18}, "of_which_the_images'_correction_in_r²SCAN_eV": 0.13, "to_add_for_a_free_energy_eV": {"against": "0.2 bar of O₂", "100 °C": 0.7}}, {"charge": "−2", "starting_structures": "40", "it_is": "a peroxide ion", "bonds": ["O–O at 1.501 Å"], "its_anions": [{"atom": "O", "its_metals_(and_how_many_O_each_has)": "Ga at 1.90 Å (3 O), In at 2.31 Å (4 O)", "Bader_charge_e": -0.76}, {"atom": "O", "its_metals_(and_how_many_O_each_has)": "Zn at 1.97 Å (3 O), In at 2.44 Å (5 O)", "Bader_charge_e": -0.66}], "from_the_chosen_site_Å": 3.14, "film's_change": {"furthest_move": "O by 3.20 Å", "move_over_0.5_Å": "6 O and 3 Zn", "bonds_broken": "2 In–O, 2 Ga–O and 8 Zn–O", "bonds_made": "3 In–O, 1 Ga–O and 8 Zn–O"}, "atoms_within_3.5_Å_xyz": "O 0.04 0.48 0.57; O -0.04 -0.48 -0.57; Ga 1.92 0.58 0.85; Zn -0.43 -2.14 0.43; In -1.85 0.24 1.88; In -0.52 0.41 -2.79; O -2.00 1.43 -1.66; O 0.55 2.13 -2.08; O 0.84 -2.29 1.87; O -2.12 -1.81 1.46; O 3.15 -0.62 0.28; Ga -0.90 2.89 -1.24; O -0.08 -1.60 -2.96; O 1.97 1.12 2.64", "its_own_atoms'_wavenumbers_cm⁻¹": [825, 501, 461, 258, 240, 203], "formation_energy_eV": {"r²SCAN": -1.35, "HSE06": -1.38, "DD-PBE0": -2.3, "HISS": -2.29, "HSE06, relaxed": -1.43}, "of_which_the_images'_correction_in_r²SCAN_eV": 0.25, "to_add_for_a_free_energy_eV": {"against": "0.2 bar of O₂"}}], "between_the_charges'_forms_in_r²SCAN_Å": {"0 and −1": 0.2, "0 and −2": 3.4, "−1 and −2": 3.2}, "levels_from_the_conduction_edge_eV": {"(0/−2)": {"r²SCAN": -1.05, "HSE06": -1.36, "DD-PBE0": -1.82, "HISS": -1.82, "HSE06, relaxed": -1.37}, "(0/−1)": {"r²SCAN": -0.8, "HSE06": -1.11, "DD-PBE0": -1.56, "HISS": -1.52, "HSE06, relaxed": -1.12}, "(−1/−2)": {"r²SCAN": -1.31, "HSE06": -1.61, "DD-PBE0": -2.08, "HISS": -2.12, "HSE06, relaxed": -1.61}}, "correlation_energy_U,_the_second_electron's_level_less_the_first's_eV": {"r²SCAN": -0.51, "HSE06": -0.5, "DD-PBE0": -0.52, "HISS": -0.6, "HSE06, relaxed": -0.49}, "stablest_of_these_charges_at_the_conduction_edge,_before_any_hop": {"r²SCAN": "−2", "HSE06": "−2", "DD-PBE0": "−2", "HISS": "−2", "HSE06, relaxed": "−2"}, "those_methods_agree_on_it": true, "notes": ["At charge −2, the film doesn't go back once the defect is undone, but in r²SCAN stays 0.07 eV over where it began."], "note_on_the_runs": "A run of rough relaxations has up to four, with the time of all and the steps of the longest.", "run_times": ["rough r²SCAN relaxations of a search, in our DFT code, 7 runs (156 atoms): 521 to 1,683 s each on 8 vCPUs (AMD EPYC, Intel Xeon).", "rough r²SCAN relaxations of a search, in our DFT code, 29 runs (154 to 156 atoms): 98 to 2,290 s each on 4 vCPUs (AMD EPYC, Intel Xeon).", "relaxations with a learned potential, and not DFT, 2 runs (156 atoms): 7 to 8 s each on one shared H100.", "r²SCAN relaxation and single point, in our DFT code (156 atoms): 1,149 s on 16 vCPUs (Intel Xeon).", "single points in HSE06, DD-PBE0, HISS, with the search for lower states, in our DFT code, 3 runs (156 atoms): 62 to 219 s each on one H100.", "HSE06 relaxation and single point, in our DFT code, 3 runs (156 atoms): 25 to 72 s each on one H100.", "r²SCAN force constants by finite differences, in our DFT code, 4 runs (154 to 156 atoms): 397 to 2,553 s each on 8 vCPUs (AMD EPYC, Intel Xeon).", "r²SCAN relaxation and single point, in our DFT code, 3 runs (154 to 156 atoms): 185 to 286 s each on 8 vCPUs (AMD EPYC).", "the molecule O₂ in each method, in our DFT code (2 atoms): 270 s on 8 vCPUs (AMD EPYC).", "rough r²SCAN relaxations of a search, in our DFT code (154 atoms): 11 s on one H200.", "r²SCAN relaxation and single point, in our DFT code (154 atoms): 17 s on one H200.", "single points in HSE06, DD-PBE0, HISS, with the search for lower states, in our DFT code (154 atoms): 40 s on one H200.", "HSE06 relaxation and single point, in our DFT code (154 atoms): 32 s on one H200.", "single points in r²SCAN, HSE06, DD-PBE0, HISS, with the search for lower states, in our DFT code (154 atoms): 99 s on one H200.", "single points in HSE06, with the search for lower states, in our DFT code (154 atoms): 35 s on one H200."]}